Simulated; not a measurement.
{"formula": "NaAm3I8", "space_group": "R-3m", "property": "plasma frequency and Fermi velocity", "method": {"name": "r²SCAN+rVV10", "program": "The DFT code and BoltzTraP2 26.3.1", "known_error": "In our tests on 28 metals, its plasma frequencies missed the measured ones by 13% in the median and were mostly too high, most of all in the magnets Fe and FeSn, at 1.7 and 2.6 times the measured."}, "notes": ["BoltzTraP2 interpolated the bands from 306 irreducible k-points. The sums over the Fermi surface are at 300 K, without spin–orbit coupling. The plasma frequency is Drude's, unscreened. All electrons are taken to have one mean free path λ, which isn't calculated. Correlations that make electrons heavier are left out.", "In reality an actinide's 5f bands are much changed by spin–orbit coupling and by correlation, which are left out, so these figures are only a rough guide wherever those bands reach the Fermi level.", "These are the figures of the magnetic order that is given, and can change much with that order.", "The remaining notes are on the crystal's structure and ground state.", "Nearly all the compounds of Am from which the hull is built are copies of like elements' compounds, so a missing competing phase is likelier than usual.", "A partly filled 5f shell has several states in r²SCAN, and a calculation can end in one that is up to 0.1 eV per atom above the lowest, with another gap and another ranking of the magnetic orders. In our tests, r²SCAN's volumes for metals with moments on americium ran from 4 to 15% too large. In our tests against measurement, r²SCAN bound trivalent americium too weakly, by about 0.8 eV for each Am atom, and tetravalent by 0.4. So it can make americium divalent where it really isn't.", "The ground state's moments on americium are the spins alone, without the orbital moments that spin–orbit coupling brings. In trivalent americium, the usual kind, the orbital moment cancels the spin, so americium may really have no moment.", "Without a U, r²SCAN+rVV10 can turn an insulating oxide or halide with moments into a metal.", "r²SCAN+rVV10 can give a metal moments that are too large, or that the real one lacks, and can choose the wrong order."], "caution": "The crystal's structure or ground state is in some doubt; see the notes after the results.", "structure": {"cell": {"a": 9.07, "c": 21.092}, "sites": [["Na", "3a", 0, 0, 0], ["Am", "9e", 0.5, 0, 0], ["I", "6c", 0, 0, 0.2451], ["I", "18h", 0.166, 0.834, 0.5815]], "relaxed_in": "r²SCAN+rVV10", "starting_structure": "a guess, made by putting other elements into another crystal's structure, with its cell estimated from like compounds, by learned potentials and a fit to DFT's volumes"}, "values": {"plasma_frequency_eV": 0.63, "rms_fermi_velocity_1e5_m_per_s": 0.91, "resistivity_times_mean_free_path_1e-16_ohm_m2": 118, "lowest_plasma_frequency_eV": 0.21, "highest_plasma_frequency_eV": 0.76, "resistivity_times_mean_free_path_along_best_axis_1e-16_ohm_m2": 82.8, "resistivity_times_mean_free_path_along_worst_axis_1e-16_ohm_m2": 752, "spin_polarisation_of_current_percent": 100}, "ground_state": {"method": "r²SCAN+rVV10", "program": "dft", "energy_above_hull_meV_per_atom": 0, "magnetic_order": "ferromagnetic", "kind_of_order_is_decided_in_this_method": false}, "notes_on_the_results": {"notes": ["The plasma frequency is 0.76 eV in the ab plane and 0.21 along c, with a root mean square of 0.63.", "The resistivity times λ is 82.8 × 10⁻¹⁶ Ω m² in the ab plane and 752 along c, with a harmonic mean of 118.", "The mean plasma frequency is 0.63 eV for the majority spin and 0.00 eV for the minority spin, which add in squares. In these sums the two spins have 0.77 and 0.00 states per eV and atom. With one relaxation time, the current's spin polarisation is 100%, in favour of the majority spin.", "The remaining notes are on the crystal's structure and ground state.", "The crystal's relaxation began in space group C2/m with 12 atoms in the primitive cell, and ended within 0.03 Å of the higher symmetry of space group R-3m.", "The magnetic order is undecided, since the lowest states are too close to rank with confidence.", "The ground state's Fermi level lies about 0.1 eV below a gap of about 1.4 eV, with 1 hole between them for every 12 atoms. DFT can miss strong correlation in the 5f bands of americium, so the real states at the Fermi level may be quite different.", "Spin–orbit coupling takes the ground state's density of states at the Fermi level from 0.79 to 1.45 per eV per atom. So large a change may come from a sharp peak, and is then unreliable."]}, "run_times": {"this_property": ["r²SCAN+rVV10 single point with band energies, 5 runs (12 atoms, 196 k-points, spin-polarised): from 3.9 min (bands at 48 k-points) to 10 min (bands at 306 k-points) on 16 vCPUs (Intel Xeon), summing to 33 min.", "BoltzTraP2, band interpolation and Boltzmann transport, 3 runs (12 atoms, 16 bands): from 4 s (129 irreducible k-points) to 5 s (48 irreducible k-points) on 4 vCPUs (AMD EPYC), summing to 13 s.", "Together these used 8.7 vCPU-hours."]}}